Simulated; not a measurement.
{"formula": "Ca2Mg5Si8O22(OH)2", "space_group": "C2/m", "property": "relaxed structure and ground state", "method": {"name": "revPBE+D3", "program": "dft", "in_general": "The crystal is relaxed with density functional theory in a plane-wave PAW code, using revPBE+D3, with spin. That is revPBE, a GGA functional, with the D3(BJ) correction for dispersion forces. DFT starts from a learned potential's guess (PET-MAD or PET-OMat) where that lies near the starting structure, and from the starting structure too where the guess goes far. A few collinear magnetic orders are tried wherever a moment survives, and the relaxation keeps the starting symmetry unless such an order lowers it. All this is at 0 K, for perfectly ordered crystals, without zero-point energy, spin–orbit coupling or a Hubbard U."}, "structure": {"cell": {"a": 9.84, "b": 18.08, "c": 5.287, "beta": 104.98}, "sites": [["Ca", "4g", 0, 0.2776, 0], ["Mg", "2c", 0, 0, 0.5], ["Mg", "4g", 0, 0.0872, 0], ["Mg", "4h", 0, 0.1761, 0.5], ["H", "4i", 0.2138, 0, 0.2693], ["Si", "8j", 0.2111, 0.3286, 0.6941], ["Si", "8j", 0.2178, 0.4161, 0.2011], ["O", "4i", 0.1123, 0, 0.2172], ["O", "4i", 0.3423, 0, 0.7839], ["O", "8j", 0.1123, 0.0857, 0.7181], ["O", "8j", 0.118, 0.1711, 0.2246], ["O", "8j", 0.1356, 0.251, 0.7127], ["O", "8j", 0.1503, 0.3632, 0.3924], ["O", "8j", 0.1534, 0.3841, 0.9019]], "relaxed_in": "revPBE+D3", "starting_structure": "a measured one from the Crystallography Open Database", "before_relaxation": {"space_group": "C2/m", "cell": {"a": 9.836, "b": 18.045, "c": 5.275, "beta": 104.75}, "sites": [["Ca", "4g", 0, 0.278, 0], ["Mg", "2c", 0, 0, 0.5], ["Mg", "4g", 0, 0.0878, 0], ["Mg", "4h", 0, 0.1765, 0.5], ["H", "4i", 0.196, 0, 0.264], ["Si", "8j", 0.2116, 0.3289, 0.6953], ["Si", "8j", 0.2194, 0.4161, 0.2028], ["O", "4i", 0.1085, 0, 0.2155], ["O", "4i", 0.3377, 0, 0.7928], ["O", "8j", 0.1119, 0.0857, 0.718], ["O", "8j", 0.1187, 0.1709, 0.2244], ["O", "8j", 0.1351, 0.2519, 0.7069], ["O", "8j", 0.1534, 0.3656, 0.3995], ["O", "8j", 0.156, 0.3812, 0.9109]]}}, "values": {"volume_Å3_per_atom": 11.08, "density_g_per_cm3": 2.97, "formation_energy_eV_per_atom": -2.732, "band_gap_eV": 5.17, "least_direct_gap_eV": 5.19, "magnetic_order": "none"}, "measured": ["Measured at an unlisted temperature: a = 9.836 Å, b = 18.045 Å, c = 5.275 Å and β = 104.75° (Merli et al., American Mineralogist 85, 532, 2000; COD 9002334). The relaxed volume is 0.4% larger. In the measured cell, the relaxed fractional coordinates put every atom but H within 0.08 Å of its measured place, and every H within 0.17 Å. A measured place of H is often rough, above all where it was found with X-rays, which hardly see H and put it too near the atom that it is bonded to."], "notes_on_the_results": {"notes": ["Relaxed Ca₂Mg₅Si₈O₂₂(OH)₂: space group C2/m, 41 atoms in the primitive cell, 11.08 Å³ per atom, 2.97 g/cm³", "Neighbours: Ca has 8 O at 2.32 to 2.70 Å. Mg1, Mg2 and Mg3 have 6 O at 2.03 to 2.14 Å [MgO₆ octahedron, angles 80 to 97°]. H has 1 O at 0.96 Å, and faces 1 O at 2.69 Å (O–H···O 118°). Si1 and Si2 have 4 O at 1.60 to 1.69 Å [SiO₄ tetrahedron, angles 104 to 117°]. O1 has 1 H at 0.96 Å and 3 Mg (1 at 2.08 and 2 at 2.09 Å). O2 has 2 Si at 1.64 Å (136° apart). O3 has 1 Si at 1.62 Å and 3 Mg (2 at 2.07 and 1 at 2.14 Å). O4 has 1 Si at 1.63 Å, 2 Mg at 2.09 Å and 1 Ca at 2.40 Å. O5 has 1 Si at 1.60 Å, 1 Mg at 2.03 Å and 1 Ca at 2.32 Å. O6 and O7 have 2 Si at 1.65 to 1.69 Å (134 to 136° apart) and 1 Ca at 2.58 to 2.70 Å. The shortest Si–Si distance is 3.03 Å, Mg–Mg 3.08 Å, Ca–Si 3.08 Å, Mg–Si 3.20 Å and Ca–Mg 3.22 Å.", "Formation energy: −2.732 eV per atom, from fcc Ca (space group Fm-3m), hcp Mg (space group P6_3/mmc), H₂ molecules, Si (space group Fd-3m) and O₂ molecules.", "Magnetism: no moments survive from a start with parallel spins.", "Band gap (revPBE+D3): 5.17 eV, indirect, from the zone-boundary point k = (0, 1, 0) to Γ. The least direct gap is 5.19 eV, at Γ. Here k is in the reciprocal axes of the conventional cell."]}, "run_times": {"this_calculation": ["The learned potential PET-MAD, first guess at the structure, which DFT may not use (41 atoms): 13 s on 4 vCPUs (AMD EPYC).", "revPBE+D3 single point, 2 runs (41 atoms): 10 s (24 k-points, spin-polarised) and 12 s (105 k-points) on 16 vCPUs.", "revPBE+D3 relaxation (41 atoms, 24 k-points, 6 steps): 14 s on 16 vCPUs (Intel Xeon).", "revPBE+D3 single point with band energies, 2 runs (41 atoms, 24 k-points): 13 s (bands at 19 k-points) and 15 s (bands at 81 k-points) on 16 vCPUs.", "s-dftd3, D3 dispersion energies at several volumes (41 atoms): 1 s on 4 vCPUs (AMD EPYC).", "Together these used 18 vCPU-minutes."]}}